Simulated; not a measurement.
{"material": "amorphous Hf₀.₆La₀.₄O₁.₈ on 4H-SiC", "family": "amorphous insulators on GaN and silicon carbide", "design": {"channel": "4H-SiC", "host": "Hf", "guest": "La", "share": 0.4, "nitrogen": 0}, "what": "one periodic stack of amorphous Hf₀.₆La₀.₄O₁.₈ and 4H-SiC(0001), with two interfaces", "formula": "Hf18La12C120H24O66Si120", "method": "Quenched from the melt with the learned potential PET-MAD, and partly relaxed in r²SCAN with the channel's inner planes held. The barriers use this stack's line-up, HSE06 edges for the channel, and dielectric-dependent PBE0 edges for the vibrating glass. The channel is two mirrored halves, whose backs are capped with hydrogen and face each other across a gap.", "check_against_measurements": {"summary": "Barriers for holes were compared with 18 photoemission values from three groups, mostly of simple oxides on GaN. A change of insulator within one group's values was 0.63 eV off, against 1.03 eV for predicting no change, but among the metal oxides alone it was hardly better than predicting no change. Barriers for electrons failed the same check (1.6 eV off, no better than no change), and oxynitrides, the interface's own dipole and the other properties are unchecked.", "properties": {"barrier for holes": {"bar": "missed, with an error in a change of 0.63 eV, where 0.5 was allowed and predicting no change gives 1.03", "least_change_taken_as_resolved": "0.65 eV"}}, "failed": {"barrier for electrons": "an error in a change of 1.63 eV, against a bar of 0.50 and 1.60 for predicting no change"}}, "known_limit": "Against 12 measured cases on GaN and SiC, ten of this method's conduction edges were within about 0.8 eV, as often high as low. MgO's was about 3 eV too low, and that of an oxide of Al and Ti 1.5 eV too high. So a change in the barrier for electrons between insulators was no better than predicting none.", "caveats": ["By our own rule, a cell is partly crystallised if its cations' strongest Bragg peak is over half a perfect crystal's. Glassy ones have 0.15 to 0.4 of it, and some lie between.", "The hybrid's gaps of these glasses can miss those of real films by about 2 eV either way. Silica's is 9.9 eV against a measured 8.9 (Afanas'ev and Stesmans, 2000), and MgO's barriers on GaN are 2.3 eV for holes and 0.1 for electrons, against a measured 1.2 and 2.8 (Supardan and colleagues, 2019)."], "against_photoemission": "This very pair wasn't compared. In the check's HfO₂ on 4H-SiC, the insulator's conduction edge over the channel's valence edge is 0.23 eV above one group's measured value, and the barrier for holes is 0.57 eV above one group's measured value. This design may miss by another amount.", "quench_ps": 13.8, "partly_crystallised": false, "strongest_bragg_peak_of_the_cations": 0.305, "barriers_ev": {"electrons": 0.036, "holes": 2.663}, "r2scan_gap_at_one_k_point_ev": 2.469, "largest_force_left_ev_angstrom": 0.246, "structure_from_learned_potential": {"lattice_angstrom": [[9.228, 5.328, 0.0], [-9.228, 5.328, 0.0], [0.0, 0.0, 43.682]], "sites_fractional": [["Si", 0.9982, 0.5018, 0.6275], ["Si", 0.1673, 0.8374, 0.6278], ["Si", 0.0043, 0.0057, 0.6266], ["Si", 0.1635, 0.3414, 0.6256], ["Si", 0.3356, 0.6714, 0.627], ["Si", 0.3355, 0.1706, 0.626], ["Si", 0.4931, 0.4968, 0.6274], ["Si", 0.6672, 0.832, 0.6275], ["Si", 0.504, 0.0018, 0.626], ["Si", 0.6661, 0.3374, 0.6286], ["Si", 0.8382, 0.6753, 0.6295], ["Si", 0.8333, 0.1706, 0.6278], ["C", 0.167, 0.6698, 0.6137], ["C", 0.3346, 0.0016, 0.6132], ["C", 0.1691, 0.1733, 0.6127], ["C", 0.3332, 0.5053, 0.6122], ["C", 0.5025, 0.8351, 0.6126], ["C", 0.5005, 0.3353, 0.6125], ["C", 0.6666, 0.6652, 0.6142], ["C", 0.8338, 0.0014, 0.6139], ["C", 0.6667, 0.1705, 0.613], ["C", 0.8336, 0.5054, 0.6143], ["C", 0.0024, 0.8372, 0.613], ["C", 0.9963, 0.3365, 0.6119], ["Si", 0.1664, 0.6669, 0.57], ["Si", 0.3334, 0.0001, 0.5697], ["Si", 0.1671, 0.1679, 0.5696], ["Si", 0.3335, 0.5012, 0.5694], ["Si", 0.5006, 0.8334, 0.5695], ["Si", 0.5004, 0.3338, 0.5696], ["Si", 0.6669, 0.6661, 0.5704], ["Si", 0.8332, 0.0001, 0.5702], ["Si", 0.6668, 0.1677, 0.5699], ["Si", 0.8332, 0.501, 0.5704], ["Si", 0.0001, 0.8334, 0.5698], ["Si", 0.9989, 0.334, 0.5694], ["C", 0.1667, 0.5, 0.5554], ["C", 0.3333, 0.8333, 0.5554], ["C", 0.1667, 1.0, 0.5554], ["C", 0.3333, 0.3333, 0.5554], ["C", 0.5, 0.6667, 0.5554], ["C", 0.5, 0.1667, 0.5554], ["C", 0.6667, 0.5, 0.5554], ["C", 0.8333, 0.8333, 0.5554], ["C", 0.6667, 1.0, 0.5554], ["C", 0.8333, 0.3333, 0.5554], ["C", 0.0, 0.6667, 0.5554], ["C", 0.0, 0.1667, 0.5554], ["Si", 0.1667, 0.5, 0.5121], ["Si", 0.3333, 0.8333, 0.5121], ["Si", 0.1667, 1.0, 0.5121], ["Si", 0.3333, 0.3333, 0.5121], ["Si", 0.5, 0.6667, 0.5121], ["Si", 0.5, 0.1667, 0.5121], ["Si", 0.6667, 0.5, 0.5121], ["Si", 0.8333, 0.8333, 0.5121], ["Si", 0.6667, 1.0, 0.5121], ["Si", 0.8333, 0.3333, 0.5121], ["Si", 0.0, 0.6667, 0.5121], ["Si", 0.0, 0.1667, 0.5121], ["C", 0.1667, 0.6667, 0.4976], ["C", 0.3333, 0.0, 0.4976], ["C", 0.1667, 0.1667, 0.4976], ["C", 0.3333, 0.5, 0.4976], ["C", 0.5, 0.8333, 0.4976], ["C", 0.5, 0.3333, 0.4976], ["C", 0.6667, 0.6667, 0.4976], ["C", 0.8333, 0.0, 0.4976], ["C", 0.6667, 0.1667, 0.4976], ["C", 0.8333, 0.5, 0.4976], ["C", 0.0, 0.8333, 0.4976], ["C", 0.0, 0.3333, 0.4976], ["Si", 0.1667, 0.6667, 0.4544], ["Si", 0.3333, 0.0, 0.4544], ["Si", 0.1667, 0.1667, 0.4544], ["Si", 0.3333, 0.5, 0.4544], ["Si", 0.5, 0.8333, 0.4544], ["Si", 0.5, 0.3333, 0.4544], ["Si", 0.6667, 0.6667, 0.4544], ["Si", 0.8333, 0.0, 0.4544], ["Si", 0.6667, 0.1667, 0.4544], ["Si", 0.8333, 0.5, 0.4544], ["Si", 0.0, 0.8333, 0.4544], ["Si", 0.0, 0.3333, 0.4544], ["C", 1.0, 0.5, 0.4402], ["C", 0.1667, 0.8333, 0.4402], ["C", 0.0, 0.0, 0.4402], ["C", 0.1667, 0.3333, 0.4402], ["C", 0.3333, 0.6667, 0.4402], ["C", 0.3333, 0.1667, 0.4402], ["C", 0.5, 0.5, 0.4402], ["C", 0.6667, 0.8333, 0.4402], ["C", 0.5, 1.0, 0.4402], ["C", 0.6667, 0.3333, 0.4402], ["C", 0.8333, 0.6667, 0.4402], ["C", 0.8333, 0.1667, 0.4402], ["Si", 1.0, 0.5, 0.3968], ["Si", 0.1667, 0.8333, 0.3968], ["Si", 0.0, 0.0, 0.3968], ["Si", 0.1667, 0.3333, 0.3968], ["Si", 0.3333, 0.6667, 0.3968], ["Si", 0.3333, 0.1667, 0.3968], ["Si", 0.5, 0.5, 0.3968], ["Si", 0.6667, 0.8333, 0.3968], ["Si", 0.5, 1.0, 0.3968], ["Si", 0.6667, 0.3333, 0.3968], ["Si", 0.8333, 0.6667, 0.3968], ["Si", 0.8333, 0.1667, 0.3968], ["C", 0.1667, 0.6667, 0.3824], ["C", 0.3333, 0.0, 0.3824], ["C", 0.1667, 0.1667, 0.3824], ["C", 0.3333, 0.5, 0.3824], ["C", 0.5, 0.8333, 0.3824], ["C", 0.5, 0.3333, 0.3824], ["C", 0.6667, 0.6667, 0.3824], ["C", 0.8333, 0.0, 0.3824], ["C", 0.6667, 0.1667, 0.3824], ["C", 0.8333, 0.5, 0.3824], ["C", 0.0, 0.8333, 0.3824], ["C", 0.0, 0.3333, 0.3824], ["H", 0.1667, 0.6667, 0.3579], ["H", 0.3333, 0.0, 0.3579], ["H", 0.1667, 0.1667, 0.3579], ["H", 0.3333, 0.5, 0.3579], ["H", 0.5, 0.8333, 0.3579], ["H", 0.5, 0.3333, 0.3579], ["H", 0.6667, 0.6667, 0.3579], ["H", 0.8333, 0.0, 0.3579], ["H", 0.6667, 0.1667, 0.3579], ["H", 0.8333, 0.5, 0.3579], ["H", 0.0, 0.8333, 0.3579], ["H", 0.0, 0.3333, 0.3579], ["Si", 0.9974, 0.4987, 0.0003], ["Si", 0.165, 0.8336, 0.998], ["Si", 0.9974, 0.9937, 0.0001], ["Si", 0.1686, 0.3409, 0.9999], ["Si", 0.3336, 0.6713, 0.9993], ["Si", 0.332, 0.1677, 0.9976], ["Si", 0.5002, 0.5052, 0.9998], ["Si", 0.6667, 0.8331, 0.0001], ["Si", 0.5044, 0.0047, 0.9988], ["Si", 0.6697, 0.3332, 0.9988], ["Si", 0.8286, 0.6616, 0.0006], ["Si", 0.842, 0.1643, 0.0012], ["C", 0.1662, 0.668, 0.0133], ["C", 0.3337, 0.0017, 0.0126], ["C", 0.1655, 0.1682, 0.0125], ["C", 0.3348, 0.5048, 0.0143], ["C", 0.5, 0.836, 0.0137], ["C", 0.5004, 0.3346, 0.0123], ["C", 0.6655, 0.6668, 0.015], ["C", 0.8337, 0.9959, 0.0152], ["C", 0.6718, 0.168, 0.0135], ["C", 0.8318, 0.4978, 0.0147], ["C", 0.9991, 0.8295, 0.0143], ["C", 0.002, 0.3353, 0.0152], ["Si", 0.1667, 0.6673, 0.0572], ["Si", 0.3332, 0.0003, 0.0567], ["Si", 0.1666, 0.167, 0.0569], ["Si", 0.3336, 0.5011, 0.0576], ["Si", 0.4997, 0.8338, 0.0573], ["Si", 0.5001, 0.3334, 0.0568], ["Si", 0.6663, 0.6667, 0.0578], ["Si", 0.8333, 0.9989, 0.058], ["Si", 0.6675, 0.167, 0.0573], ["Si", 0.8328, 0.4993, 0.0577], ["Si", 0.0001, 0.8326, 0.0575], ["Si", 0.0004, 0.3338, 0.058], ["C", 0.1667, 0.5, 0.0719], ["C", 0.3333, 0.8333, 0.0719], ["C", 0.1667, 1.0, 0.0719], ["C", 0.3333, 0.3333, 0.0719], ["C", 0.5, 0.6667, 0.0719], ["C", 0.5, 0.1667, 0.0719], ["C", 0.6667, 0.5, 0.0719], ["C", 0.8333, 0.8333, 0.0719], ["C", 0.6667, 1.0, 0.0719], ["C", 0.8333, 0.3333, 0.0719], ["C", 0.0, 0.6667, 0.0719], ["C", 0.0, 0.1667, 0.0719], ["Si", 0.1667, 0.5, 0.1153], ["Si", 0.3333, 0.8333, 0.1153], ["Si", 0.1667, 1.0, 0.1153], ["Si", 0.3333, 0.3333, 0.1153], ["Si", 0.5, 0.6667, 0.1153], ["Si", 0.5, 0.1667, 0.1153], ["Si", 0.6667, 0.5, 0.1153], ["Si", 0.8333, 0.8333, 0.1153], ["Si", 0.6667, 1.0, 0.1153], ["Si", 0.8333, 0.3333, 0.1153], ["Si", 0.0, 0.6667, 0.1153], ["Si", 0.0, 0.1667, 0.1153], ["C", 0.1667, 0.6667, 0.1297], ["C", 0.3333, 0.0, 0.1297], ["C", 0.1667, 0.1667, 0.1297], ["C", 0.3333, 0.5, 0.1297], ["C", 0.5, 0.8333, 0.1297], ["C", 0.5, 0.3333, 0.1297], ["C", 0.6667, 0.6667, 0.1297], ["C", 0.8333, 0.0, 0.1297], ["C", 0.6667, 0.1667, 0.1297], ["C", 0.8333, 0.5, 0.1297], ["C", 0.0, 0.8333, 0.1297], ["C", 0.0, 0.3333, 0.1297], ["Si", 0.1667, 0.6667, 0.1729], ["Si", 0.3333, 0.0, 0.1729], ["Si", 0.1667, 0.1667, 0.1729], ["Si", 0.3333, 0.5, 0.1729], ["Si", 0.5, 0.8333, 0.1729], ["Si", 0.5, 0.3333, 0.1729], ["Si", 0.6667, 0.6667, 0.1729], ["Si", 0.8333, 0.0, 0.1729], ["Si", 0.6667, 0.1667, 0.1729], ["Si", 0.8333, 0.5, 0.1729], ["Si", 0.0, 0.8333, 0.1729], ["Si", 0.0, 0.3333, 0.1729], ["C", 1.0, 0.5, 0.1872], ["C", 0.1667, 0.8333, 0.1872], ["C", 0.0, 0.0, 0.1872], ["C", 0.1667, 0.3333, 0.1872], ["C", 0.3333, 0.6667, 0.1872], ["C", 0.3333, 0.1667, 0.1872], ["C", 0.5, 0.5, 0.1872], ["C", 0.6667, 0.8333, 0.1872], ["C", 0.5, 1.0, 0.1872], ["C", 0.6667, 0.3333, 0.1872], ["C", 0.8333, 0.6667, 0.1872], ["C", 0.8333, 0.1667, 0.1872], ["Si", 1.0, 0.5, 0.2306], ["Si", 0.1667, 0.8333, 0.2306], ["Si", 0.0, 0.0, 0.2306], ["Si", 0.1667, 0.3333, 0.2306], ["Si", 0.3333, 0.6667, 0.2306], ["Si", 0.3333, 0.1667, 0.2306], ["Si", 0.5, 0.5, 0.2306], ["Si", 0.6667, 0.8333, 0.2306], ["Si", 0.5, 1.0, 0.2306], ["Si", 0.6667, 0.3333, 0.2306], ["Si", 0.8333, 0.6667, 0.2306], ["Si", 0.8333, 0.1667, 0.2306], ["C", 0.1667, 0.6667, 0.245], ["C", 0.3333, 0.0, 0.245], ["C", 0.1667, 0.1667, 0.245], ["C", 0.3333, 0.5, 0.245], ["C", 0.5, 0.8333, 0.245], ["C", 0.5, 0.3333, 0.245], ["C", 0.6667, 0.6667, 0.245], ["C", 0.8333, 0.0, 0.245], ["C", 0.6667, 0.1667, 0.245], ["C", 0.8333, 0.5, 0.245], ["C", 0.0, 0.8333, 0.245], ["C", 0.0, 0.3333, 0.245], ["H", 0.1667, 0.6667, 0.2695], ["H", 0.3333, 0.0, 0.2695], ["H", 0.1667, 0.1667, 0.2695], ["H", 0.3333, 0.5, 0.2695], ["H", 0.5, 0.8333, 0.2695], ["H", 0.5, 0.3333, 0.2695], ["H", 0.6667, 0.6667, 0.2695], ["H", 0.8333, 0.0, 0.2695], ["H", 0.6667, 0.1667, 0.2695], ["H", 0.8333, 0.5, 0.2695], ["H", 0.0, 0.8333, 0.2695], ["H", 0.0, 0.3333, 0.2695], ["La", 0.6377, 0.5747, 0.7012], ["O", 0.324, 0.5451, 0.9065], ["O", 0.9348, 0.7223, 0.8537], ["O", 0.7893, 0.8787, 0.8374], ["O", 0.4961, 0.5177, 0.9617], ["Hf", 0.5929, 0.7975, 0.8118], ["O", 0.1788, 0.5325, 0.7239], ["O", 0.4645, 0.3785, 0.874], ["Hf", 0.9617, 0.8694, 0.8172], ["La", 0.7996, 0.2985, 0.7024], ["O", 0.3383, 0.6873, 0.6652], ["La", 0.2254, 0.2708, 0.6972], ["Hf", 0.3265, 0.5556, 0.7572], ["O", 0.1776, 0.99, 0.8307], ["O", 0.6538, 0.8163, 0.6652], ["O", 0.6715, 0.3288, 0.9608], ["La", 0.7557, 0.2005, 0.9289], ["O", 0.4922, 0.6803, 0.7246], ["La", 0.2926, 0.5047, 0.8508], ["O", 0.6765, 0.91, 0.7745], ["Hf", 0.3976, 0.0569, 0.6932], ["La", 0.2305, 0.2034, 0.7837], ["O", 0.8123, 0.6449, 0.9636], ["O", 0.8443, 0.7978, 0.7306], ["Hf", 0.5103, 0.687, 0.933], ["Hf", 0.3159, 0.9027, 0.8183], ["O", 0.8931, 0.9673, 0.9023], ["O", 0.0502, 0.7213, 0.7222], ["O", 0.6658, 0.3428, 0.6658], ["O", 0.7485, 0.2425, 0.8118], ["La", 0.9353, 0.785, 0.9273], ["O", 0.8537, 0.703, 0.6674], ["O", 0.6566, 0.8229, 0.963], ["O", 0.3332, 0.6737, 0.9604], ["Hf", 0.3223, 0.1715, 0.8607], ["O", 0.7836, 0.4244, 0.8653], ["O", 0.4436, 0.6024, 0.7976], ["Hf", 0.2252, 0.8587, 0.7517], ["Hf", 0.1408, 0.5068, 0.9324], ["O", 0.041, 0.4408, 0.8384], ["O", 0.35, 0.3886, 0.7438], ["Hf", 0.0139, 0.5885, 0.8625], ["O", 0.3408, 0.1674, 0.664], ["O", 0.0639, 0.8178, 0.7816], ["O", 0.6945, 0.0069, 0.7192], ["Hf", 0.0089, 0.8832, 0.6984], ["O", 0.8325, 0.1814, 0.6643], ["O", 0.6699, 0.684, 0.9039], ["O", 0.0222, 0.0103, 0.6636], ["O", 0.3503, 0.0374, 0.7774], ["O", 0.4684, 0.4758, 0.6642], ["O", 0.5414, 0.8642, 0.9085], ["O", 0.2292, 0.0728, 0.899], ["O", 0.3295, 0.1725, 0.9595], ["Hf", 0.8756, 0.6415, 0.7604], ["O", 0.8694, 0.2094, 0.7587], ["O", 0.9929, 0.9754, 0.9627], ["O", 0.0883, 0.6375, 0.9045], ["O", 0.2148, 0.7327, 0.8452], ["O", 0.5421, 0.1735, 0.8971], ["Hf", 0.8577, 0.0133, 0.7484], ["La", 0.5082, 0.3492, 0.9291], ["O", 0.5349, 0.7019, 0.8546], ["O", 0.7844, 0.6826, 0.7974], ["O", 0.5057, 0.9929, 0.6642], ["Hf", 0.9613, 0.3613, 0.7951], ["O", 0.1602, 0.3933, 0.7837], ["O", 0.2475, 0.2739, 0.8341], ["O", 0.5155, 0.0178, 0.9611], ["Hf", 0.5371, 0.8448, 0.6969], ["Hf", 0.6617, 0.2091, 0.855], ["O", 0.1623, 0.8347, 0.96], ["O", 0.0017, 0.5112, 0.6658], ["O", 0.519, 0.9324, 0.8207], ["O", 0.9505, 0.5195, 0.778], ["O", 0.4548, 0.1221, 0.837], ["La", 0.0873, 0.1628, 0.9289], ["O", 0.2192, 0.0094, 0.7189], ["O", 0.8687, 0.1564, 0.9646], ["O", 0.7418, 0.0982, 0.8735], ["La", 0.6744, 0.5755, 0.8544], ["O", 0.9844, 0.0291, 0.7867], ["O", 0.0217, 0.0746, 0.7198], ["La", 0.3497, 0.9352, 0.9239], ["O", 0.3089, 0.7693, 0.7786], ["O", 0.1547, 0.3584, 0.6619], ["Hf", 0.1647, 0.6531, 0.6921], ["O", 0.352, 0.8539, 0.7141], ["O", 0.9944, 0.4918, 0.963], ["Hf", 0.7088, 0.8953, 0.881], ["O", 0.7477, 0.4864, 0.732], ["O", 0.1684, 0.8408, 0.6663], ["O", 0.0104, 0.3286, 0.9099], ["O", 0.549, 0.1689, 0.722], ["La", 0.6052, 0.091, 0.7708], ["O", 0.1745, 0.3641, 0.9623]]}, "structure_after_r2scan": {"lattice_angstrom": [[9.228, 5.328, 0.0], [-9.228, 5.328, 0.0], [0.0, 0.0, 43.682]], "sites_fractional": [["Si", 0.9951, 0.4988, 0.6272], ["Si", 0.1659, 0.8355, 0.6281], ["Si", 0.003, 0.0041, 0.6273], ["Si", 0.1622, 0.3421, 0.6254], ["Si", 0.3343, 0.6694, 0.6269], ["Si", 0.3353, 0.1682, 0.6267], ["Si", 0.4902, 0.4935, 0.6271], ["Si", 0.6655, 0.8297, 0.6278], ["Si", 0.5029, 0.0002, 0.6266], ["Si", 0.6652, 0.3365, 0.6286], ["Si", 0.8374, 0.6736, 0.6291], ["Si", 0.8324, 0.1688, 0.6281], ["C", 0.1652, 0.6677, 0.614], ["C", 0.3337, 0.9996, 0.6136], ["C", 0.1685, 0.1724, 0.6136], ["C", 0.3323, 0.5043, 0.6118], ["C", 0.5016, 0.8341, 0.6128], ["C", 0.4991, 0.3329, 0.6126], ["C", 0.665, 0.6632, 0.6143], ["C", 0.8328, 0.9997, 0.6143], ["C", 0.6657, 0.1689, 0.6134], ["C", 0.8321, 0.5039, 0.614], ["C", 0.0018, 0.8367, 0.6132], ["C", 0.9943, 0.3343, 0.6117], ["Si", 0.1661, 0.6666, 0.57], ["Si", 0.3333, 0.9997, 0.5698], ["Si", 0.1671, 0.1678, 0.5699], ["Si", 0.3334, 0.5011, 0.5693], ["Si", 0.5005, 0.8333, 0.5696], ["Si", 0.5001, 0.3331, 0.5697], ["Si", 0.6665, 0.6656, 0.5704], ["Si", 0.8331, 0.9998, 0.5703], ["Si", 0.6666, 0.1673, 0.5701], ["Si", 0.8328, 0.5006, 0.5703], ["Si", 0.0001, 0.8334, 0.5699], ["Si", 0.9984, 0.3334, 0.5693], ["C", 0.1667, 0.5, 0.5554], ["C", 0.3333, 0.8333, 0.5554], ["C", 0.1667, 1.0, 0.5554], ["C", 0.3333, 0.3333, 0.5554], ["C", 0.5, 0.6667, 0.5554], ["C", 0.5, 0.1667, 0.5554], ["C", 0.6667, 0.5, 0.5554], ["C", 0.8333, 0.8333, 0.5554], ["C", 0.6667, 1.0, 0.5554], ["C", 0.8333, 0.3333, 0.5554], ["C", 0.0, 0.6667, 0.5554], ["C", 0.0, 0.1667, 0.5554], ["Si", 0.1667, 0.5, 0.5121], ["Si", 0.3333, 0.8333, 0.5121], ["Si", 0.1667, 1.0, 0.5121], ["Si", 0.3333, 0.3333, 0.5121], ["Si", 0.5, 0.6667, 0.5121], ["Si", 0.5, 0.1667, 0.5121], ["Si", 0.6667, 0.5, 0.5121], ["Si", 0.8333, 0.8333, 0.5121], ["Si", 0.6667, 1.0, 0.5121], ["Si", 0.8333, 0.3333, 0.5121], ["Si", 0.0, 0.6667, 0.5121], ["Si", 0.0, 0.1667, 0.5121], ["C", 0.1667, 0.6667, 0.4976], ["C", 0.3333, 0.0, 0.4976], ["C", 0.1667, 0.1667, 0.4976], ["C", 0.3333, 0.5, 0.4976], ["C", 0.5, 0.8333, 0.4976], ["C", 0.5, 0.3333, 0.4976], ["C", 0.6667, 0.6667, 0.4976], ["C", 0.8333, 0.0, 0.4976], ["C", 0.6667, 0.1667, 0.4976], ["C", 0.8333, 0.5, 0.4976], ["C", 0.0, 0.8333, 0.4976], ["C", 0.0, 0.3333, 0.4976], ["Si", 0.1667, 0.6667, 0.4544], ["Si", 0.3333, 0.0, 0.4544], ["Si", 0.1667, 0.1667, 0.4544], ["Si", 0.3333, 0.5, 0.4544], ["Si", 0.5, 0.8333, 0.4544], ["Si", 0.5, 0.3333, 0.4544], ["Si", 0.6667, 0.6667, 0.4544], ["Si", 0.8333, 0.0, 0.4544], ["Si", 0.6667, 0.1667, 0.4544], ["Si", 0.8333, 0.5, 0.4544], ["Si", 0.0, 0.8333, 0.4544], ["Si", 0.0, 0.3333, 0.4544], ["C", 1.0, 0.5, 0.4402], ["C", 0.1667, 0.8333, 0.4402], ["C", 0.0, 0.0, 0.4402], ["C", 0.1667, 0.3333, 0.4402], ["C", 0.3333, 0.6667, 0.4402], ["C", 0.3333, 0.1667, 0.4402], ["C", 0.5, 0.5, 0.4402], ["C", 0.6667, 0.8333, 0.4402], ["C", 0.5, 1.0, 0.4402], ["C", 0.6667, 0.3333, 0.4402], ["C", 0.8333, 0.6667, 0.4402], ["C", 0.8333, 0.1667, 0.4402], ["Si", 1.0, 0.5, 0.3968], ["Si", 0.1667, 0.8333, 0.3968], ["Si", 0.0, 0.0, 0.3968], ["Si", 0.1667, 0.3333, 0.3968], ["Si", 0.3333, 0.6667, 0.3968], ["Si", 0.3333, 0.1667, 0.3968], ["Si", 0.5, 0.5, 0.3968], ["Si", 0.6667, 0.8333, 0.3968], ["Si", 0.5, 1.0, 0.3968], ["Si", 0.6667, 0.3333, 0.3968], ["Si", 0.8333, 0.6667, 0.3968], ["Si", 0.8333, 0.1667, 0.3968], ["C", 0.1667, 0.6667, 0.3824], ["C", 0.3333, 0.0, 0.3824], ["C", 0.1667, 0.1667, 0.3824], ["C", 0.3333, 0.5, 0.3824], ["C", 0.5, 0.8333, 0.3824], ["C", 0.5, 0.3333, 0.3824], ["C", 0.6667, 0.6667, 0.3824], ["C", 0.8333, 0.0, 0.3824], ["C", 0.6667, 0.1667, 0.3824], ["C", 0.8333, 0.5, 0.3824], ["C", 0.0, 0.8333, 0.3824], ["C", 0.0, 0.3333, 0.3824], ["H", 0.1667, 0.6667, 0.3579], ["H", 0.3333, 0.0, 0.3579], ["H", 0.1667, 0.1667, 0.3579], ["H", 0.3333, 0.5, 0.3579], ["H", 0.5, 0.8333, 0.3579], ["H", 0.5, 0.3333, 0.3579], ["H", 0.6667, 0.6667, 0.3579], ["H", 0.8333, 0.0, 0.3579], ["H", 0.6667, 0.1667, 0.3579], ["H", 0.8333, 0.5, 0.3579], ["H", 0.0, 0.8333, 0.3579], ["H", 0.0, 0.3333, 0.3579], ["Si", 0.9976, 0.4961, 0.9999], ["Si", 0.1674, 0.8329, 0.9983], ["Si", 0.9986, 0.9939, 0.9999], ["Si", 0.167, 0.3362, 1.0], ["Si", 0.3355, 0.669, 0.9997], ["Si", 0.3309, 0.1642, 0.9991], ["Si", 0.5, 0.4997, 0.0009], ["Si", 0.6659, 0.8293, 0.0002], ["Si", 0.5047, 0.0023, 0.0], ["Si", 0.6648, 0.3336, 0.0], ["Si", 0.8306, 0.6618, 0.0014], ["Si", 0.8386, 0.1623, 0.0002], ["C", 0.1666, 0.6655, 0.0131], ["C", 0.3342, 0.9994, 0.0135], ["C", 0.165, 0.1661, 0.0133], ["C", 0.334, 0.5017, 0.0142], ["C", 0.5007, 0.8336, 0.0142], ["C", 0.4975, 0.3314, 0.0142], ["C", 0.6658, 0.6643, 0.0153], ["C", 0.833, 0.995, 0.0145], ["C", 0.6712, 0.1683, 0.0137], ["C", 0.8327, 0.4968, 0.0147], ["C", 0.0008, 0.8301, 0.0143], ["C", 0.0005, 0.3322, 0.0148], ["Si", 0.1667, 0.6666, 0.057], ["Si", 0.3332, 0.9997, 0.057], ["Si", 0.1662, 0.1666, 0.0571], ["Si", 0.3333, 0.5005, 0.0575], ["Si", 0.4998, 0.8331, 0.0575], ["Si", 0.4994, 0.3328, 0.0575], ["Si", 0.6664, 0.6663, 0.0579], ["Si", 0.8331, 0.9988, 0.0576], ["Si", 0.6678, 0.1672, 0.0573], ["Si", 0.8332, 0.499, 0.0577], ["Si", 0.0004, 0.8328, 0.0574], ["Si", 0.9999, 0.3331, 0.0577], ["C", 0.1667, 0.5, 0.0719], ["C", 0.3333, 0.8333, 0.0719], ["C", 0.1667, 1.0, 0.0719], ["C", 0.3333, 0.3333, 0.0719], ["C", 0.5, 0.6667, 0.0719], ["C", 0.5, 0.1667, 0.0719], ["C", 0.6667, 0.5, 0.0719], ["C", 0.8333, 0.8333, 0.0719], ["C", 0.6667, 1.0, 0.0719], ["C", 0.8333, 0.3333, 0.0719], ["C", 0.0, 0.6667, 0.0719], ["C", 0.0, 0.1667, 0.0719], ["Si", 0.1667, 0.5, 0.1153], ["Si", 0.3333, 0.8333, 0.1153], ["Si", 0.1667, 1.0, 0.1153], ["Si", 0.3333, 0.3333, 0.1153], ["Si", 0.5, 0.6667, 0.1153], ["Si", 0.5, 0.1667, 0.1153], ["Si", 0.6667, 0.5, 0.1153], ["Si", 0.8333, 0.8333, 0.1153], ["Si", 0.6667, 1.0, 0.1153], ["Si", 0.8333, 0.3333, 0.1153], ["Si", 0.0, 0.6667, 0.1153], ["Si", 0.0, 0.1667, 0.1153], ["C", 0.1667, 0.6667, 0.1297], ["C", 0.3333, 0.0, 0.1297], ["C", 0.1667, 0.1667, 0.1297], ["C", 0.3333, 0.5, 0.1297], ["C", 0.5, 0.8333, 0.1297], ["C", 0.5, 0.3333, 0.1297], ["C", 0.6667, 0.6667, 0.1297], ["C", 0.8333, 0.0, 0.1297], ["C", 0.6667, 0.1667, 0.1297], ["C", 0.8333, 0.5, 0.1297], ["C", 0.0, 0.8333, 0.1297], ["C", 0.0, 0.3333, 0.1297], ["Si", 0.1667, 0.6667, 0.1729], ["Si", 0.3333, 0.0, 0.1729], ["Si", 0.1667, 0.1667, 0.1729], ["Si", 0.3333, 0.5, 0.1729], ["Si", 0.5, 0.8333, 0.1729], ["Si", 0.5, 0.3333, 0.1729], ["Si", 0.6667, 0.6667, 0.1729], ["Si", 0.8333, 0.0, 0.1729], ["Si", 0.6667, 0.1667, 0.1729], ["Si", 0.8333, 0.5, 0.1729], ["Si", 0.0, 0.8333, 0.1729], ["Si", 0.0, 0.3333, 0.1729], ["C", 1.0, 0.5, 0.1872], ["C", 0.1667, 0.8333, 0.1872], ["C", 0.0, 0.0, 0.1872], ["C", 0.1667, 0.3333, 0.1872], ["C", 0.3333, 0.6667, 0.1872], ["C", 0.3333, 0.1667, 0.1872], ["C", 0.5, 0.5, 0.1872], ["C", 0.6667, 0.8333, 0.1872], ["C", 0.5, 1.0, 0.1872], ["C", 0.6667, 0.3333, 0.1872], ["C", 0.8333, 0.6667, 0.1872], ["C", 0.8333, 0.1667, 0.1872], ["Si", 1.0, 0.5, 0.2306], ["Si", 0.1667, 0.8333, 0.2306], ["Si", 0.0, 0.0, 0.2306], ["Si", 0.1667, 0.3333, 0.2306], ["Si", 0.3333, 0.6667, 0.2306], ["Si", 0.3333, 0.1667, 0.2306], ["Si", 0.5, 0.5, 0.2306], ["Si", 0.6667, 0.8333, 0.2306], ["Si", 0.5, 1.0, 0.2306], ["Si", 0.6667, 0.3333, 0.2306], ["Si", 0.8333, 0.6667, 0.2306], ["Si", 0.8333, 0.1667, 0.2306], ["C", 0.1667, 0.6667, 0.245], ["C", 0.3333, 0.0, 0.245], ["C", 0.1667, 0.1667, 0.245], ["C", 0.3333, 0.5, 0.245], ["C", 0.5, 0.8333, 0.245], ["C", 0.5, 0.3333, 0.245], ["C", 0.6667, 0.6667, 0.245], ["C", 0.8333, 0.0, 0.245], ["C", 0.6667, 0.1667, 0.245], ["C", 0.8333, 0.5, 0.245], ["C", 0.0, 0.8333, 0.245], ["C", 0.0, 0.3333, 0.245], ["H", 0.1667, 0.6667, 0.2695], ["H", 0.3333, 0.0, 0.2695], ["H", 0.1667, 0.1667, 0.2695], ["H", 0.3333, 0.5, 0.2695], ["H", 0.5, 0.8333, 0.2695], ["H", 0.5, 0.3333, 0.2695], ["H", 0.6667, 0.6667, 0.2695], ["H", 0.8333, 0.0, 0.2695], ["H", 0.6667, 0.1667, 0.2695], ["H", 0.8333, 0.5, 0.2695], ["H", 0.0, 0.8333, 0.2695], ["H", 0.0, 0.3333, 0.2695], ["La", 0.6369, 0.5733, 0.6985], ["O", 0.3317, 0.5112, 0.9099], ["O", 0.94, 0.6876, 0.8508], ["O", 0.7981, 0.8658, 0.8379], ["O", 0.4961, 0.5031, 0.963], ["Hf", 0.6102, 0.7588, 0.8081], ["O", 0.1615, 0.5125, 0.7221], ["O", 0.514, 0.3165, 0.8604], ["Hf", 0.9607, 0.8483, 0.8172], ["La", 0.7876, 0.2893, 0.7022], ["O", 0.3365, 0.6841, 0.6651], ["La", 0.2184, 0.2657, 0.6944], ["Hf", 0.3096, 0.543, 0.7556], ["O", 0.1676, 0.9602, 0.8319], ["O", 0.6502, 0.8095, 0.6654], ["O", 0.656, 0.3364, 0.9623], ["La", 0.7794, 0.2635, 0.9306], ["O", 0.483, 0.6681, 0.7238], ["La", 0.2847, 0.4941, 0.8392], ["O", 0.6744, 0.89, 0.7731], ["Hf", 0.3878, 0.0433, 0.6945], ["La", 0.2167, 0.1838, 0.778], ["O", 0.8223, 0.6499, 0.9644], ["O", 0.8421, 0.7918, 0.7299], ["Hf", 0.5213, 0.6664, 0.9329], ["Hf", 0.3186, 0.8647, 0.8208], ["O", 0.8768, 0.9379, 0.9013], ["O", 0.0418, 0.7058, 0.722], ["O", 0.6643, 0.3438, 0.666], ["O", 0.7254, 0.2292, 0.8148], ["La", 0.9512, 0.7819, 0.9291], ["O", 0.8538, 0.7003, 0.6671], ["O", 0.6542, 0.8121, 0.9632], ["O", 0.3396, 0.6717, 0.9605], ["Hf", 0.3095, 0.1451, 0.8559], ["O", 0.7965, 0.4105, 0.8768], ["O", 0.4393, 0.5776, 0.7939], ["Hf", 0.2161, 0.8348, 0.7528], ["Hf", 0.1615, 0.5126, 0.933], ["O", 0.0247, 0.4116, 0.8391], ["O", 0.3261, 0.3676, 0.7419], ["Hf", 0.0144, 0.5579, 0.867], ["O", 0.3403, 0.1603, 0.6649], ["O", 0.0503, 0.792, 0.7811], ["O", 0.6911, 0.9954, 0.7193], ["Hf", 0.0094, 0.8761, 0.6984], ["O", 0.832, 0.1775, 0.6649], ["O", 0.6631, 0.6385, 0.9057], ["O", 0.0213, 0.0081, 0.6646], ["O", 0.3451, 0.0012, 0.7813], ["O", 0.4602, 0.4682, 0.6638], ["O", 0.5317, 0.8297, 0.9062], ["O", 0.2419, 0.1372, 0.8972], ["O", 0.3258, 0.164, 0.9614], ["Hf", 0.8619, 0.626, 0.7595], ["O", 0.8609, 0.1895, 0.7617], ["O", 0.9981, 0.9804, 0.9623], ["O", 0.1163, 0.6529, 0.9063], ["O", 0.217, 0.6895, 0.8457], ["O", 0.5502, 0.1617, 0.9046], ["Hf", 0.8534, 0.9978, 0.7476], ["La", 0.4712, 0.3218, 0.9274], ["O", 0.5393, 0.6759, 0.8516], ["O", 0.7643, 0.6722, 0.7959], ["O", 0.5027, 0.9891, 0.665], ["Hf", 0.9406, 0.3429, 0.7965], ["O", 0.1502, 0.39, 0.7857], ["O", 0.2624, 0.2642, 0.8286], ["O", 0.5179, 0.0107, 0.9628], ["Hf", 0.5304, 0.8356, 0.6967], ["Hf", 0.6419, 0.202, 0.8598], ["O", 0.1694, 0.8351, 0.9604], ["O", 0.9923, 0.5051, 0.6654], ["O", 0.5108, 0.8817, 0.8169], ["O", 0.9208, 0.4949, 0.7785], ["O", 0.4291, 0.0405, 0.8491], ["La", 0.054, 0.1567, 0.9261], ["O", 0.2143, 0.9951, 0.7217], ["O", 0.8573, 0.1566, 0.9629], ["O", 0.7334, 0.0891, 0.8741], ["La", 0.6839, 0.5592, 0.858], ["O", 0.9782, 0.0072, 0.7863], ["O", 0.0293, 0.0735, 0.7218], ["La", 0.3733, 0.9178, 0.9248], ["O", 0.2829, 0.7203, 0.7761], ["O", 0.152, 0.3664, 0.6615], ["Hf", 0.1578, 0.6409, 0.6909], ["O", 0.3449, 0.8401, 0.7145], ["O", 0.9958, 0.4858, 0.9622], ["Hf", 0.7033, 0.8918, 0.8781], ["O", 0.7337, 0.4766, 0.7307], ["O", 0.1665, 0.8379, 0.667], ["O", 0.0178, 0.3524, 0.9069], ["O", 0.5402, 0.1513, 0.7234], ["La", 0.6001, 0.0653, 0.7726], ["O", 0.168, 0.3526, 0.9621]]}, "definitions": "The barrier for holes is the channel's valence edge less the insulator's, and that for electrons is the insulator's conduction edge less the channel's. By our own rule, the glass's valence edge passes over one filled level for every 20 anions, which in oxides usually puts it 0.2 to 0.7 eV under the highest, and with nitrogen can put it further. Its conduction edge passes over up to as many empty levels that are spread over fewer than ten atoms.", "run_times": ["r²SCAN and HSE06 on the channel's crystal (8 atoms): 8 s on 16 vCPUs (Intel Xeon).", "melt, quench and vibrations of the glass with PET-MAD, 6 runs (98 atoms): 1,473 to 1,861 s each on 4 vCPUs (AMD EPYC).", "r²SCAN relaxation of the glass in the DFT code, 6 runs (98 atoms): 194 to 507 s each on 16 vCPUs (AMD EPYC, Intel Xeon).", "levels of the glass in the DFT code, once with HSE06 and twice with dielectric-dependent PBE0, 6 runs (98 atoms): 481 to 1,260 s each on 16 vCPUs (AMD EPYC, Intel Xeon).", "melt and quench of the insulator on the channel with PET-MAD, 10 runs (264 atoms): 728 to 1,392 s each on 16 vCPUs (AMD EPYC, Intel Xeon).", "r²SCAN relaxation of the stack in the DFT code, 10 runs (360 atoms): 222 to 858 s each on 16 vCPUs (AMD EPYC, Intel Xeon)."]}